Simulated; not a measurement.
{"formula": "Cu2GeSe3", "space_group": "Cc", "property": "point defect", "of": {"defect": "Ge on Cu's site", "site": ["Cu", "4a", 0.0117, 0.2521, 0.5025]}, "method": {"name": "HSE06 supercell at one k-point, with the atoms held where r²SCAN left them after a search in PBEsol, and corrected for its size", "program": "VASP 6.6.1, with our DFT code for the band gap and the permittivities, and pydefect 0.10.1 for the correction", "known_error": "This sort of defect wasn't checked systematically, but donors' levels deeper than 0.1 eV were 0.3 eV from measured ones on average, and anion vacancies' 0.5 eV; those tests had no host whose gap r²SCAN closes."}, "notes": ["Only the nearest neighbours are listed, so longer bonds may be left out.", "The remaining notes are on the crystal's structure and ground state.", "r²SCAN puts Cu's and Ag's filled d levels too high, so such a compound's gap is typically 0.6 to 1.1 eV too narrow, and can close."], "caution": "Some of these results are doubtful; see the notes after them.", "values": {"host_band_gap_eV": 0.46, "stable_charges": [1, 0], "further_charges_may_be_stable": true, "transition_levels": [{"charges": "+1/0", "above_valence_band_eV": null, "below_conduction_band_eV": null}]}, "structure": {"cell": {"a": 6.784, "b": 11.822, "c": 6.826, "beta": 109.16}, "sites": [["Cu", "4a", 0, 0.0842, 0], ["Cu", "4a", 0.0117, 0.2521, 0.5025], ["Ge", "4a", 0.0228, 0.4129, 0.0196], ["Se", "4a", 0.3798, 0.0847, 0.1314], ["Se", "4a", 0.3851, 0.2498, 0.6321], ["Se", "4a", 0.3931, 0.4151, 0.1281]], "relaxed_in": "r²SCAN", "starting_structure": "a measured one from the Crystallography Open Database"}, "ground_state": {"method": "r²SCAN", "program": "our DFT code", "energy_above_hull_meV_per_atom": 12, "magnetic_order": "none"}, "notes_on_the_results": {"notes": ["Charges from +3 to +1 were calculated, in a supercell of 48 atoms whose images lie 10.4 Å apart. There, at one mean-value k-point, away from Γ, VASP relaxed eleven defect structures with PBEsol, and then, with r²SCAN, the best at each charge that the defect held. A relaxation stops, often at its first step in the second functional, once it is predicted to gain under 4 meV more in the first or 8 meV in the second, and that gain is counted. One that runs out of steps may have up to 50 meV left. The size correction (after Kumagai and Oba) uses a static permittivity of 14.4 to 19.3 by axis, from our DFT code's perturbation theory with r²SCAN. That functional gives this crystal a direct gap of only 0.12 eV, so the permittivity is a rough one, from a coarse k-mesh that avoids the points of high symmetry. Of two sites it is on the one that is lowest at a charge of +3, by 0.03 eV in PBEsol. Its other charges were started only there, and on another site its levels may differ.", "VASP then ran HSE06 on two of the defect's structures and on the perfect cell, with the atoms held. Those are the states that were stable in r²SCAN or might become so, and the hybrid hasn't tested any other charge. The valence-band top is the perfect cell's highest level, moved by r²SCAN's step from its k-point to the true top, and the gap of 0.5 eV is HSE06's by our DFT code.", "As the Fermi level rises through the gap, the defect's charge goes from +1 to 0. (+1/0) isn't settled: at a charge of 0, not every starting structure settled in the search for a distortion that traps its electron. It isn't known whether the defect can turn negative.", "Counting from the valence-band top, the study from r²SCAN's energies, in the same gap, has (+1/0) not settled.", "At a charge of +1, it has 3 Se at 2.54 to 2.65 Å, 2 Cu at 2.71 Å and 1 Ge at 3.08 Å, where Cu had 4 Se at 2.40 Å (of which 1 Se is now 3.97 Å away), and lies 1.7 Å off the site."]}, "run_times": {"this_property": ["Our DFT code, r²SCAN single point (12 atoms, 36 k-points): 11 s on 4 vCPUs (Intel Xeon 6975P-C).", "Our DFT code, HSE06 single point with band energies, 2 runs (12 atoms, 4×4×4 k-mesh): 3.0 min (bands at 4 k-points) and 3.8 min (bands at 5 k-points) on 16 vCPUs (AMD EPYC).", "Our DFT code, HSE06 single point (12 atoms, 4×4×4 k-mesh): 2.2 min on 16 vCPUs (AMD EPYC).", "Our DFT code, r²SCAN single point with band energies (12 atoms, 80 k-points, bands at 4 k-points): 23 s on 4 vCPUs (AMD EPYC).", "Our DFT code, r²SCAN DFPT permittivity and Born charges with their ground state (12 atoms, 36 k-points): 4.6 min on 16 vCPUs (AMD EPYC).", "Our DFT code, r²SCAN DFPT Γ-point phonons with their ground state (12 atoms, 36 k-points): 34 min on 16 vCPUs (AMD EPYC).", "pydefect, finite-size charge corrections, 16 runs: 1 to 3 s each on 4 vCPUs (AMD EPYC), summing to 41 s.", "Its runs, timed or not, include those on the perfect crystal, and the semilocal search for the defect's structures."]}}